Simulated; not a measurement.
{"formula": "Ca2Pd3In", "space_group": "R-3m", "property": "surface energy and work function", "of": {"face": "(1 0 -1 1)", "terminations": ["Pd, with Ca at 0.59 Å beneath it as cut", "Ca, with Pd2In at 1.73 Å beneath it as cut"]}, "method": {"name": "r²SCAN on a slab", "program": "dft", "known_error": "In our r²SCAN tests, work functions were 0.2 eV too low on average and up to 0.7 (37 faces of 16 crystals), and five elements' mean surface energies within 21% of measurement; compounds' are untested."}, "notes": ["The surface stress is rough: in our test on one face of a metal, it went from 0.8 to 1.9 N/m with the mesh and the thickness.", "The cut breaks 26.6 Ca–Pd (3.14 to 3.29 Å), 11.4 Ca–Ca (3.27 to 3.46 Å), 7.6 Ca–In (3.34 Å), 7.6 Pd–Pd (2.86 Å) and 3.8 Pd–In (2.71 Å) bonds per nm², for the two new faces together.", "The slab's two sides differ, so its energy and stress are their means, and any pair of numbers is in the order of the terminations.", "The slab is bare and stoichiometric. A learned potential (PET-OMat) chose its cut and starting positions, from which r²SCAN relaxed it, with its middle held. A reconstruction may have been missed, and no other thickness was tried."], "values": {"mean_surface_energy_J_per_m2": 1.05, "work_function_eV": [3.18, 2.17], "mean_tensile_surface_stress_averaged_over_directions_N_per_m": 1.4, "outer_atoms_move_out_from_slab_middle_A": [{"Pd": -0.19}, {"Ca": -0.18}]}, "structure": {"cell": {"a": 5.712, "c": 12.905}, "sites": [["Ca", "6c", 0, 0, 0.3733], ["Pd", "9d", 0.5, 0, 0.5], ["In", "3a", 0, 0, 0]], "relaxed_in": "r²SCAN", "starting_structure": "a calculated one from the Alexandria database", "slab": {"atoms": 18, "thickness_A": 13.9, "surface_cell": {"a": 5.42, "b": 5.42, "gamma": 116.4}}}, "ground_state": {"method": "r²SCAN", "program": "dft", "energy_above_hull_meV_per_atom": 0, "magnetic_order": "none"}, "notes_on_the_results": {"notes": ["Another cut of this face gives 1.01 J/m²."]}, "run_times": {"this_property": ["The learned potential PET-OMat, first guess at the structure, which DFT may not use (6 atoms): 6 s on 4 vCPUs (Intel Xeon).", "The learned potential PET-OMat, screening and relaxations of candidate slabs, 3 runs (at most 112 atoms): from 37 s (1 face) to 2.6 min (12 faces) on 16 vCPUs (Intel Xeon), summing to 3.9 min.", "r²SCAN relaxation in a fixed cell, 6 runs (cell with vacuum): from 25 s (24 atoms, 49 k-points, 4 steps) to 77 s (48 atoms, 28 k-points, 4 steps) on 16 vCPUs (AMD EPYC), summing to 4.9 min.", "r²SCAN single point, 9 runs: from 22 s (24 atoms, 100 k-points, cell with vacuum) to 83 s (48 atoms, 60 k-points, cell with vacuum) on 16 vCPUs, summing to 7.2 min.", "r²SCAN single point, 3 runs (6 atoms): from 32 s (1,500 k-points) to 82 s (1,700 k-points) on 4 vCPUs (AMD EPYC), summing to 2.6 min.", "Together these used 4.5 vCPU-hours.", "These runs were for 6 cuts of its faces together."]}}